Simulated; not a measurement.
{"formula": "Sr3AsN", "space_group": "Imma", "property": "electronic permittivity and Born charges", "method": {"name": "HSE06 perturbation theory, with the ions held, on the structure from r²SCAN+rVV10", "program": "dft", "known_error": "In our tests of HSE06 on 19 crystals without moments, the electronic permittivity was typically 2% from the measured one, and at worst 35% too low."}, "notes": ["The indices and the reflectance, at normal incidence, hold well below the gap and above the vibrations, and the polarisability is by Clausius and Mossotti's relation. A single permittivity is a mean over directions, and the single index and the reflectance follow from the mean electronic permittivity. The principal indices are listed lowest first, and the birefringence is their spread.", "Tensors have x along a and y in the plane of a and b, and a Born tensor is that of the atom at its site's listed position, with a row for each direction of the field. An element's sites are numbered in the structure's order.", "The structure's stability wasn't tested in HSE06."], "caution": "Some of these results are doubtful; see the notes after them.", "structure": {"cell": {"a": 7.136, "b": 10.107, "c": 7.205}, "sites": [["Sr", "4e", 0, 0.25, 0.0685], ["Sr", "8g", 0.25, 0.5366, 0.25], ["As", "4e", 0, 0.25, 0.5055], ["N", "4a", 0, 0, 0]], "relaxed_in": "r²SCAN+rVV10", "starting_structure": "a calculated one from the Alexandria database"}, "values": {"electronic_permittivity": 6.9, "refractive_index": 2.63, "principal_refractive_indices": [2.616, 2.633, 2.634], "birefringence": 0.017, "reflectance_below_the_gap": 0.201, "electronic_polarisability_Å3_per_formula_unit": 20.6, "electronic_permittivity_tensor": [[6.94, 0, 0], [0, 6.84, 0], [0, 0, 6.93]], "born_charges_e": [{"site": "Sr1", "mean": 2.33, "tensor": [[2.39, 0, 0], [0, 2.34, 0], [0, 0, 2.27]]}, {"site": "Sr2", "mean": 2.36, "tensor": [[2.37, 0, 0.02], [0, 2.3, 0], [-0.01, 0, 2.42]]}, {"site": "As", "mean": -3.11, "tensor": [[-3.14, 0, 0], [0, -3.0, 0], [0, 0, -3.18]]}, {"site": "N", "mean": -3.96, "tensor": [[-4.0, 0, 0], [0, -3.94, -0.22], [0, 0.33, -3.93]]}]}, "ground_state": {"method": "r²SCAN+rVV10", "program": "dft", "energy_above_hull_meV_per_atom": 9, "magnetic_order": "none"}, "notes_on_the_results": {"notes": ["Where the gap without exact exchange is narrow or closed, as it is here, HSE06's electronic permittivity can be far off.", "The remaining notes are on the crystal's structure and ground state.", "The crystal lies 9 meV per atom above another structure of this formula, one built by analogy with a form of Ca₃AsN, in space group Pnma.", "At its size, the gap in r²SCAN+rVV10 is typically 20 to 40% too narrow, by our tests, and can be under half the real one."]}, "run_times": {"this_property": ["HSE06 single point (10 atoms, 3×3×3 k-mesh): 9 s on 16 vCPUs (AMD EPYC).", "HSE06 DFPT permittivity and Born charges with their ground state (10 atoms, 3×3×3 k-mesh, 6×6×6 k-mesh for the field's response in a reduced basis, 8×8×8 k-mesh for the sum of the electric susceptibility, 2×2×2 k-mesh for the exact exchange in that response): 16 min on 16 vCPUs (AMD EPYC).", "Together these used 4.3 vCPU-hours."]}}